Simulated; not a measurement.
{"formula": "TaMn4Rh", "space_group": "F-43m", "property": "magnetic ground state among collinear orders", "method": {"name": "r²SCAN", "program": "dft", "known_error": "On metals of V to Ni other than oxides and halides in our tests, it told rightly whether a magnet has a net moment or is an antiferromagnet in 82 of 96, made strong magnets' net moments 14% too large on average, and gave moments to 13 of 22 that have no magnetic order. Its competing phases and elements may have used any of our builds. Put on one zero, their energies agreed within 0.13 meV per atom in nine of ten, but about one magnetic run in fifty ended in another state."}, "notes": ["The moments are spins alone, and a site's is that within a sphere whose radius is about 0.4 of its atom's shortest bond.", "The values with spin–orbit coupling rest on a further run, with no atom moved and the spins started along c. All the others leave it out.", "Plain r²SCAN's moments in the antiferromagnetic metals that we tested were about right where the measured ones are large, but 1 to 2 μB too high where those are about 2 μB or less. Plain r²SCAN also gives moments, small or large, to many metals that have no magnetic order."], "caution": "Some of these results are doubtful; see the notes after them.", "structure": {"cell": {"a": 6.915}, "sites": [["Ta", "4a", 0, 0, 0], ["Mn", "16e", 0.6235, 0.6235, 0.6235], ["Rh", "4c", 0.25, 0.25, 0.25]], "relaxed_in": "r²SCAN", "starting_structure": "a calculated one from the Alexandria database"}, "values": {"magnetic_order": "antiferromagnetic", "kind_of_order_is_decided_in_this_method": true, "net_moment_μB_per_formula_unit": 0.0, "site_moments_μB": {"Mn": [2.94, -2.94], "Rh": [0.31, -0.31]}, "with_spin_orbit": {"sizes_of_spin_moments_μB": {"Mn": 2.95, "Rh": 0.3}}, "without_it_on_the_same_k_points": {"sizes_of_spin_moments_μB": {"Mn": 2.95, "Rh": 0.31}}, "list_of_orders": [{"order": "the ground state's order (spins opposed in 1/3 of the Mn–Mn pairs at 2.42 Å and 2/3 at 4.19 Å)", "energy_meV_per_magnetic_atom": -187}, {"order": "spins opposed in 2/3 of the Mn–Mn pairs at 2.42 Å and 2/3 at 4.19 Å (no moment on Rh)", "energy_meV_per_magnetic_atom": -184}, {"order": "spins opposed in 1/4 of the Mn–Mn pairs at 2.42 Å and half at 4.19 Å (no moment on Rh)", "energy_meV_per_magnetic_atom": -142}, {"order": "spins opposed in half of the Mn–Mn pairs at 2.42 Å and half at 4.19 Å", "energy_meV_per_magnetic_atom": -135}, {"order": "parallel spins (0.9 μB on Rh)", "energy_meV_per_magnetic_atom": 0}]}, "ground_state": {"method": "r²SCAN", "program": "dft", "energy_above_hull_meV_per_atom": 208}, "notes_on_the_results": {"notes": ["By their coarse meshes of k-points, the list's energies can be several meV off.", "Spins are opposed in 2/3 of the Mn–Mn pairs at 2.42 Å and in none at 2.47 Å. The spins form (100) layers 1.7 Å apart, two up and two down.", "This is the lowest state found from 19 collinear starts. The list's distances and energies, per Mn, are from rougher runs with fewer k-points, on the structure relaxed from parallel spins. With the two compared states relaxed and with the full k-points, this state lies 217 meV per Mn below parallel spins. The list leaves out further states, from −118 up.", "In its magnetic order, a distortion strains the crystal by up to 1.4% and shifts atoms by up to 0.05 Å, which is averaged out in the structure that is given."]}}